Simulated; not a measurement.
{"formula": "SnGeS3", "space_group": "P2_1/c", "property": "effective masses", "method": {"name": "r²SCAN+rVV10 without spin–orbit coupling or phonons, as the bare bands' conductivity masses, averaged over each edge's carriers at 300 K", "program": "The DFT code and BoltzTraP2 26.3.1", "known_error": "In our tests against HSE06 with spin–orbit coupling, r²SCAN's mean masses were 8% off for the electrons of 12 semiconductors and 13% off for the holes of nine, which were mostly too light."}, "notes": ["The layers lie in the bc plane.", "A carrier's mass is the harmonic mean over directions.", "The distance to the next band is the least at one k-point, among the states within 0.1 eV of the edge.", "Coordinates of k are in the reciprocal axes of the conventional cell.", "The remaining notes are on the crystal's structure and ground state.", "The gap in r²SCAN+rVV10 is typically 20 to 30% too narrow, by our tests."], "caution": "The crystal's structure or ground state is in some doubt; see the notes after the results.", "structure": {"cell": {"a": 7.312, "b": 10.14, "c": 6.849, "beta": 105.2}, "sites": [["Sn", "4e", 0.1234, 0.0802, 0.2743], ["Ge", "4e", 0.3177, 0.7093, 0.4966], ["S", "4e", 0.0529, 0.6769, 0.9196], ["S", "4e", 0.2225, 0.5054, 0.415], ["S", "4e", 0.4907, 0.2159, 0.6873]], "relaxed_in": "r²SCAN+rVV10", "starting_structure": "a measured one from the Crystallography Open Database"}, "values": {"electron_mass_mₑ": 1.0, "electron_masses_by_direction_mₑ": {"at 6° from c": 0.59, "along b": 1.4, "at 6° from the normal to the bc plane": 1.8}, "electron_mass_within_layers_mₑ": 0.83, "electron_density_of_states_mass_mₑ": 1.5, "effective_density_of_conduction_states_at_300_K_per_cm3": 4.6e+19, "conduction_bottom_at": "Γ", "distance_to_the_next_conduction_band_eV": 0.01, "hole_mass_mₑ": 0.7, "hole_masses_by_direction_mₑ": {"along b": 0.36, "at 2° from c": 1.2, "at 2° from the normal to the bc plane": 1.6}, "hole_mass_within_layers_mₑ": 0.55, "hole_density_of_states_mass_mₑ": 0.87, "effective_density_of_valence_states_at_300_K_per_cm3": 2e+19, "valence_top_at": "zone-boundary point k = (0.5, 0, 0)", "distance_to_the_next_valence_band_eV": 0.19}, "ground_state": {"method": "r²SCAN+rVV10", "program": "dft", "energy_above_hull_meV_per_atom": 0, "magnetic_order": "none"}, "notes_on_the_results": {"notes": ["The remaining notes are on the crystal's structure and ground state.", "Learned potentials relaxed some other structures of this formula and put them higher, and DFT didn't calculate them, so one may still be lower."]}, "run_times": {"this_property": ["r²SCAN+rVV10 single point with band energies, 6 runs (20 atoms, 20 k-points): from 8 s (bands at 42 k-points) to 29 s (bands at 320 k-points) on 16 vCPUs (AMD EPYC), summing to 2.2 min.", "BoltzTraP2, band interpolation and Boltzmann transport (20 atoms, 6 bands, 758 irreducible k-points): 30 s on 4 vCPUs (AMD EPYC).", "Together these used 38 vCPU-minutes."]}}